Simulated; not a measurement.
{"formula": "Pb2ThF8", "space_group": "C2/m", "property": "orbital make-up of the electronic states", "method": {"name": "r²SCAN+rVV10, with Löwdin's projections of the states", "program": "our DFT code", "known_error": "In our tests on 61 crystals, our DFT code and VASP agreed within 0.05 eV on a centre and 1 point on a share nine times in ten, but another choice of orbitals often changes a share by 10 to 60% of itself, and typically moves a centre by 0.1 eV, or by 0.3 for an early metal's d and 0.7 for a metal's p."}, "notes": ["Our DFT code projects the states on free atoms' orbitals, made orthogonal by Löwdin's method, and our own script averages over energy, so counts and shares are approximate.", "A shell's centre is the mean energy of the middle 80% of its filled states, over all its element's atoms, and its marks are the means around their 10% and 90% points. Its count includes its share of the bonds, so a formally empty shell has one too.", "What a shell has below the lowest energy that is counted, as in the 2s bands of N, O and F, is left out, so its count can be short.", "Energies are from the valence-band top, and states are counted down to −12 eV, or −17 for Pb 6s. A shell may have gaps between its marks, so its centre is a mean and needn't be a level. Weight in a distant band can pull a mark far out, and the centre too.", "The shares of the highest filled and the lowest empty state are means over any states that are degenerate with them. Those within 0.3 eV can differ, since a flatter band nearby can outweigh that state.", "In reality the 5f states of Th are much changed by spin–orbit coupling and by correlation, which are left out, so their figures are only a rough guide.", "The rest of the states lies in shells that aren't named, such as most elements' outer s, or in no orbital, as between the atoms. Most metals' empty p shells aren't projected on, so their neighbours' counts and shares take in part of that weight.", "The d shell of Th is wide enough to take in part of the neighbours' states, so its weight in the filled states can be too high.", "The f shell of Th is empty in the free atom, so its count is mixed in from other states, and its weight in the filled states depends much on the projection.", "r²SCAN puts the empty f levels of Th too low, so their share of the lowest empty states can be too high.", "These states are calculated without spin–orbit coupling, which would split Pb 6p, Th 5f and Th 6d.", "The remaining notes are on the crystal's structure and ground state.", "Without spin–orbit coupling, the gap in r²SCAN+rVV10 of a halide of Tl or Pb is typically about 10% too narrow.", "With spin–orbit coupling a gap in r²SCAN+rVV10 is usually too narrow, so it needn't be nearer the real one than the gap without."], "caution": "The crystal's structure or ground state is in some doubt; see the notes after the results.", "structure": {"cell": {"a": 14.52, "b": 4.099, "c": 5.787, "beta": 111.51}, "sites": [["Pb", "4i", 0.3162, 0, 0.3239], ["Th", "2a", 0, 0, 0], ["F", "4i", 0.0967, 0, 0.4104], ["F", "4i", 0.1501, 0, 0.9509], ["F", "4i", 0.2914, 0, 0.7032], ["F", "4i", 0.4823, 0, 0.1962]], "relaxed_in": "r²SCAN+rVV10", "starting_structure": "a calculated one from the Alexandria database"}, "values": {"filled_shells": {"Pb 6s": {"electrons_per_atom": 1.9, "centre_eV": -3.92, "lower_mark_eV": -6.2, "upper_mark_eV": -0.1}, "Pb 6p": {"electrons_per_atom": 0.7, "centre_eV": -3.26, "lower_mark_eV": -4.2, "upper_mark_eV": -1.4}, "Th 6d": {"electrons_per_atom": 1.1, "centre_eV": -3.86, "lower_mark_eV": -4.7, "upper_mark_eV": -2.6}, "Th 5f": {"electrons_per_atom": 0.6, "centre_eV": -2.78, "lower_mark_eV": -4.0, "upper_mark_eV": -1.5}, "F 2p": {"electrons_per_atom": 5.5, "centre_eV": -2.59, "lower_mark_eV": -4.2, "upper_mark_eV": -1.3}}, "shares_within_0.3_eV_of_the_valence_band_top_percent": {"F 2p": 59, "Pb 6s": 35, "Pb 6p": 3, "Th 5f": 1, "Th 6d": 1, "the rest": 1}, "shares_within_0.3_eV_of_the_conduction_band_bottom_percent": {"Th 5f": 50, "Pb 6p": 37, "F 2p": 4, "Th 6d": 1, "Pb 6s": 1, "the rest": 8}, "shares_of_the_highest_filled_state_percent": {"F 2p": 59, "Pb 6s": 37, "Pb 6p": 2, "the rest": 1}, "shares_of_the_lowest_empty_state_percent": {"Pb 6p": 69, "Th 5f": 7, "F 2p": 7, "the rest": 16}}, "ground_state": {"method": "r²SCAN+rVV10", "program": "our DFT code", "energy_above_hull_meV_per_atom": 38, "magnetic_order": "none"}, "notes_on_the_results": {"notes": ["The remaining notes are on the crystal's structure and ground state.", "The crystal lies 38 meV per atom above another structure of this formula, one from our own calculations in space group P-1."]}, "run_times": {"this_property": ["Our DFT code, r²SCAN+rVV10 single point with density of states (11 atoms, 245 k-points, 2,156-point k-mesh for the density of states): 50 s on 16 vCPUs (Intel Xeon)."]}}